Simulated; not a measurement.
{"formula": "NiPdPt2O6", "space_group": "Cmmm", "property": "magnetic ground state among collinear orders", "method": {"name": "r²SCAN+U (U = 2.4 eV on Ni)", "program": "dft", "known_error": "On oxides and halides with a U in our tests, it told rightly whether a magnet has a net moment or is an antiferromagnet in 158 of 184, missed measured ordered moments by 0.3 μB on average, and gave an order to 10 of 11 that really have none. Its competing phases and elements may have used one too. Put on one zero, their energies agreed within 0.13 meV per atom in nine of ten, but about one magnetic run in fifty ended in another state."}, "notes": ["The moments are spins alone, and a site's is that within a sphere whose radius is about 0.4 of its atom's shortest bond.", "The values with spin–orbit coupling rest on a further run, with no atom moved and the spins started along c. All the others leave it out.", "In our tests on oxides of divalent Mn or Ni, the gap in r²SCAN with a U was mostly too narrow, by up to 1.8 eV."], "caution": "Some of these results are doubtful; see the notes after them.", "values": {"magnetic_order": "antiferromagnetic", "kind_of_order_is_decided_in_this_method": true, "net_moment_μB_per_formula_unit": 0.0, "site_moments_μB": {"Ni": [1.73, -1.73]}, "with_spin_orbit": {"sizes_of_spin_moments_μB": {"Ni": 1.73}}, "without_it_on_the_same_k_points": {"sizes_of_spin_moments_μB": {"Ni": 1.73}}, "list_of_orders": [{"order": "the ground state's order (spins opposed in all of the Ni–Ni pairs at 3.14 Å and all at 6.10 Å)", "energy_meV_per_magnetic_atom": -4.1}, {"order": "spins opposed in half of the Ni–Ni pairs at 3.14 Å and all at 6.10 Å", "energy_meV_per_magnetic_atom": -2.9}, {"order": "spins opposed in all of the Ni–Ni pairs at 3.14 Å and half at 6.10 Å", "energy_meV_per_magnetic_atom": -2.5}, {"order": "spins opposed in all of the Ni–Ni pairs at 3.14 Å and none at 6.10 Å", "energy_meV_per_magnetic_atom": -1.1}, {"order": "parallel spins", "energy_meV_per_magnetic_atom": 0}]}, "structure": {"cell": {"a": 7.124, "b": 9.904, "c": 3.144}, "sites": [["Ni", "2a", 0, 0, 0], ["Pd", "2b", 0.5, 0, 0], ["Pt", "4f", 0.25, 0.25, 0.5], ["O", "4j", 0, 0.1471, 0.5], ["O", "8p", 0.2101, 0.3723, 0]], "relaxed_in": "r²SCAN+U (U = 2.4 eV on Ni)", "starting_structure": "a calculated one, made by putting other elements into a structure from the Materials Project or the Crystallography Open Database and relaxing it with the learned potential PET-OMat"}, "ground_state": {"method": "r²SCAN+U", "program": "dft", "energy_above_hull_meV_per_atom": 0}, "notes_on_the_results": {"notes": ["By their coarse meshes of k-points, the list's energies can be several meV off.", "Spins are opposed in all of the Ni–Ni pairs at 3.14 Å.", "This is the lowest state found from nine collinear starts. The list's distances and energies, per Ni, are from rougher runs with fewer k-points, on the structure relaxed from parallel spins. With the full k-points, and relaxed only where that promised a gain, this state lies 4.0 meV per Ni below parallel spins. Relaxing this order promised next to no gain, so its structure is the one to which the parallel start relaxed. The list leaves out further states, from −0.9 up."]}}